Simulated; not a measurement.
{"formula": "Ba2TiSnO6", "space_group": "Fm-3m", "property": "point defect", "of": {"defect": "Al on Ti's site"}, "method": {"name": "r²SCAN supercell at one k-point, searched from several starting structures in PBEsol, relaxed in VASP, given its energies by single points in our DFT code, corrected for its size, and set against HSE06's band edges", "program": "VASP 6.6.1 for the supercells' structures, with our DFT code for their energies, our DFT code for the band edges and the permittivity, and pydefect 0.10.1 for the correction", "known_error": "Twenty-four acceptors' levels were 0.26 eV from measured ones on average, and mostly too deep; formation energies were 0.5 eV off for Schottky and Frenkel pairs, nearly all in halides, and a like calculation of neutral oxygen vacancies was 0.8 eV off. All those tests but the oxygen vacancies' had VASP's energies for the supercells, and not our DFT code's. The cells weren't relaxed again in our DFT code, which would usually change the energies only slightly."}, "notes": ["The remaining notes are on the crystal's structure and ground state.", "In a wide-gap oxide of Ti, V, Nb, Ta, Mo or W, the gap in r²SCAN is typically 0 to 15% below the measured edge of absorption, by our tests."], "caution": "Some of these results are doubtful; see the notes after them.", "structure": {"cell": {"a": 8.124}, "sites": [["Ba", "8c", 0.25, 0.25, 0.25], ["Ti", "4a", 0, 0, 0], ["Sn", "4b", 0.5, 0.5, 0.5], ["O", "24e", 0.2441, 0, 0]], "relaxed_in": "r²SCAN", "starting_structure": "a calculated one from the Alexandria database"}, "values": {"host_band_gap_eV": 4.48, "stable_charges": null, "transition_levels": [{"charges": "+1/0", "above_valence_band_eV": null, "below_conduction_band_eV": null}, {"charges": "0/-1", "above_valence_band_eV": 0.84, "below_conduction_band_eV": 3.64}], "formation_energy_with_fermi_level_at_valence_band_top_eV": {"+1": null, "0": 1.77, "-1": 2.62}, "formation_energy_with_fermi_level_in_mid_gap_eV": 0.37, "growth_for_these_energies": {"favours_the_defect": "most", "chemical_potentials_from_elements_at_0_K_eV": {"Al": -7.0, "Ti": -8.88}, "in_equilibrium_with": ["O₂ gas at 1000 K and 1 bar", "solid BaAl₂O₄ from the Materials Project", "solid Ba₃Sn₂O₇ from the Materials Project"]}, "unpaired_electrons": {"+1": 0, "0": 1, "-1": 0}}, "ground_state": {"method": "r²SCAN", "program": "our DFT code", "energy_above_hull_meV_per_atom": 0, "magnetic_order": "none"}, "notes_on_the_results": {"notes": ["Charges from +3 to −1 were calculated, in a supercell of 60 atoms whose images lie 9.9 Å apart. There, at one mean-value k-point, away from Γ, VASP relaxed 16 defect structures with PBEsol, and then, with r²SCAN, the best at each charge that the defect held. A relaxation stops, often at its first step in the second functional, once it is predicted to gain under 4 meV more in the first or 8 meV in the second, and that gain is counted. One that runs out of steps may have up to 50 meV left. The size correction (after Kumagai and Oba) uses a static permittivity of 30.", "Aligned by the mean electrostatic potential, HSE06's valence-band top lies 0.78 eV below r²SCAN's, and its conduction-band bottom 0.34 eV above r²SCAN's, whose gap is 3.37 eV with the supercell's settings. These values leave out spin–orbit coupling, which hardly changes the ground state's gap. Unless it is said below, a deep level stays put while those edges move, so its depth changes by that edge's shift.", "The formation energies and levels are from single points in our DFT code with r²SCAN, at the same k-point, on the structures that VASP relaxed: the perfect cell's and the defect's at charges of +2, +1, 0 and −1, and also as the trapped hole distorts it. The elements' energies are our DFT code's too, as the chemical potentials are. The structures, the spins, the orbitals that decide which states count and the relaxation that follows a capture are VASP's. So are r²SCAN's own gap and band edges above. Any other structure's energy is VASP's, plus the two codes' difference at the nearest of those charges.", "It isn't clear whether one of its orbitals shifts with a band edge from r²SCAN to HSE06, which leaves its donor level unsettled.", "At a charge of −1, it has 6 O at 1.98 Å, where Ti had 6 O at 1.98 Å. At a charge of 0, with one unpaired electron and 53% of the atoms' spin on six O, it has 6 O at 1.96 Å, where Ti had 6 O at 1.98 Å. At a charge of +2, with one unpaired electron and 43% of the atoms' spin on three O, it has 6 O at 1.79 to 1.99 Å, where Ti had 6 O at 1.98 Å, and lies 0.3 Å off the site, and two O have formed a bond of 1.53 Å.", "The following capture's numbers are only for information, and aren't settled, since its level may in truth be shallow. At a charge of 0 the defect can capture an electron from the conduction-band bottom, which frees 3.64 eV. The atoms then move, by 1.0 amu^½ Å in mass-weighted distance, and give 0.42 eV to phonons, so the emission peaks at 3.22 eV. Of that relaxation, 0.32 eV is the correction for the cell's size, mostly for the ions' polarisation beyond it. The motion and its forces are only those within the cell. By the forces that set off that motion, the phonons' mean energy is 59 meV, and so the Huang–Rhys factor is 7.1. That makes the band 0.37 eV wide at half its height in the cold, and 0.41 eV at 300 K. The two states' parabolas cross 6.2 eV up, which is the classical barrier to capture without light. Any error in HSE06's gap passes into these energies.", "The energy at a charge of +2 turns on whether one of its orbitals shifts with a band edge from r²SCAN to HSE06, so neither that nor its levels are settled. The closed shell at a charge of +1 came out unstable beside a stable open one, from whose structure it wasn't started. So a lower form or spin of it may have been missed, and its energy and levels aren't settled. Whether a charge more positive than +1 is stable isn't known, since that turns on an energy that this method can't give.", "These numbers aren't settled, and are only for information. The charges that came out stable are +2, 0 and −1. With the Fermi level at the valence-band top, the formation energy came out at 0.87 eV at a charge of +2 and 1.49 eV at +1. Counted from the valence-band top, the runs put the level (+2/0) at 0.45 eV.", "O₂ is taken as no richer than at 1000 K and 1 bar, and all else is at 0 K. With the Fermi level less than 1.87 eV below the conduction-band bottom its energy is below zero, so it would form until it had pushed the Fermi level back.", "The depth of the level (0/−1) is nearly all the valence-band top's move to HSE06's and the size correction, so it may in truth be shallow. Its structure at a charge of +1 isn't described here, and may differ by bonds that are broken or made. Only the nearest neighbours are listed, so longer bonds may be left out. In such a compound of Ti, HSE06's gap may be too wide as well as too narrow, and the levels' depths err with it. The edges' error also passes into the formation energies of charged states, and of those with a shallow or localised carrier."]}, "run_times": {"this_property": ["Our DFT code, HSE06 single point (10 atoms, 4×4×4 k-mesh): 8 s on 16 vCPUs (AMD EPYC).", "Our DFT code, r²SCAN single point with band energies (10 atoms, 5×5×5 k-mesh, bands at 4 k-points): 8 s on 4 vCPUs (Intel Xeon).", "Our DFT code, r²SCAN DFPT Γ-point phonons, permittivity and Born charges with their ground state (10 atoms, 4×4×4 k-mesh, further k-points of its own for the field's response): 24 s on 4 vCPUs (AMD EPYC).", "pydefect, finite-size charge corrections, 26 runs: 1 to 3 s each on 4 vCPUs (AMD EPYC), summing to 47 s.", "Our DFT code, r²SCAN single point, 6 runs (60 atoms, 1 k-point): from 5 s to 31 s (spin-polarised, charged cell) on 4 vCPUs (Intel Xeon), summing to 2.0 min.", "Our DFT code, r²SCAN single point with band energies (10 atoms, 5×5×5 k-mesh, bands at 16 k-points): 13 s on 4 vCPUs (Intel Xeon).", "Its runs, timed or not, include those on the perfect crystal, and any on an element, but not those behind its hull of competing phases."]}}